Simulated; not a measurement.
{"formula": "Ca2Ni4SbAs3", "space_group": "P-4m2", "property": "electric field gradients and quadrupole couplings", "method": {"name": "r²SCAN", "program": "our DFT code", "known_error": "In our tests on 74 crystals, 83 quadrupole couplings of various elements lay typically 10% from the measured ones, and within 25% four times in five, though small ones can be far off."}, "notes": ["The gradients are for atoms at rest. Vzz is the tensor's principal value of largest size. A coupling is the size of eQVzz/h, for the isotope's tabulated quadrupole moment Q (Stone, IAEA, INDC(NDS)-0833, 2021). A site's number counts its element's sites in the structure's order.", "Spin–orbit coupling is left out, which can move the gradients at and beside Sb. In our tests it moved some heavy elements' by next to nothing, and Bi's in Bi₂Se₃ by over half."], "caution": "Some of these results are doubtful; see the notes after them.", "structure": {"cell": {"a": 4.178, "c": 9.766}, "sites": [["Ca", "2g", 0, 0.5, 0.2349], ["Ni", "1a", 0, 0, 0], ["Ni", "1b", 0.5, 0.5, 0], ["Ni", "2g", 0, 0.5, 0.6359], ["Sb", "1c", 0.5, 0.5, 0.5], ["As", "1d", 0, 0, 0.5], ["As", "2g", 0, 0.5, 0.8749]], "relaxed_in": "r²SCAN", "starting_structure": "a calculated one from the Alexandria database"}, "values": {"sites": {"Ca": {"Vzz_1e21_V_per_m2": 0.74, "asymmetry": 0.38, "isotope": "43Ca", "quadrupole_coupling_size_MHz": 0.725, "highest_NQR_line_MHz": 0.153}, "Ni1": {"Vzz_1e21_V_per_m2": 0.06, "asymmetry": 0.0, "isotope": "61Ni", "quadrupole_coupling_size_MHz": 0.242, "highest_NQR_line_MHz": 0.121}, "Ni2": {"Vzz_1e21_V_per_m2": -0.02}, "Ni3": {"Vzz_1e21_V_per_m2": -2.1, "asymmetry": 0.21, "isotope": "61Ni", "quadrupole_coupling_size_MHz": 8.23, "highest_NQR_line_MHz": 4.15}, "Sb": {"Vzz_1e21_V_per_m2": -21.6, "asymmetry": 0.0, "isotope": "121Sb", "quadrupole_coupling_size_MHz": 284, "highest_NQR_line_MHz": 85.3}, "As1": {"Vzz_1e21_V_per_m2": -13.1, "asymmetry": 0.0, "Vzz_axis": "along c", "isotope": "75As", "quadrupole_coupling_size_MHz": 98.4, "highest_NQR_line_MHz": 49.2}, "As2": {"Vzz_1e21_V_per_m2": -0.78, "asymmetry": 0.55, "Vzz_axis": "along c (towards a neighbouring Ni)", "isotope": "75As", "quadrupole_coupling_size_MHz": 5.9, "highest_NQR_line_MHz": 3.09}}}, "ground_state": {"method": "r²SCAN", "program": "our DFT code", "energy_above_hull_meV_per_atom": 52, "magnetic_order": "none"}, "notes_on_the_results": {"notes": ["By Löwdin's projections, As1's p orbital along the axis of Vzz holds 1.40 electrons, and the two across it 1.14 each on average; As2's p orbital along the axis of Vzz holds 1.32 electrons, and the two across it 1.34 each on average. These counts move charge from anions to cations, so they compare only between sites with like neighbours, and to about 0.03 electron. In our tests such counts followed large changes of a gradient, but not always those of about 10%.", "The gradient at Ni1, Ni2 and Ni3 is less sure than the known error says. In our repeats of gradients over 0.3 × 10²¹ V/m² that passed our other checks, our DFT code's and VASP's sizes differed by over a quarter at 17 of 48 sites of Ni and 12 of 44 of Ir, against 4% of all others.", "At Ca, Ni1, Ni2, Ni3 and Sb, a coarser mesh of k-points may change the gradient by up to a quarter, or by 0.04 × 10²¹ V/m² where it is small.", "At Ni2 the asymmetry comes out as 0.00, and 61Ni's coupling and highest NQR line as 0.076 and 0.038 MHz. Only Vzz is given as a value, and it shows only that the gradient is near zero, since in a metal so small a one may be mostly the k-mesh's noise."]}, "run_times": {"this_property": ["Our DFT code, r²SCAN single point with electric field gradients, 2 runs (10 atoms): 24 s (1,152 k-points) and 40 s (2,352 k-points) on 16 vCPUs (AMD EPYC).", "Our DFT code, r²SCAN single point (10 atoms, 576 k-points): 69 s on 4 vCPUs (AMD EPYC).", "Together these used 22 vCPU-minutes."]}}